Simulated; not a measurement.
{"formula": "LiAsO3", "space_group": "R-3", "property": "Bader charges", "method": {"name": "r²SCAN, with Bader's analysis of the density", "program": "our DFT code", "known_error": "In our tests on over 100 crystals, our DFT code's and VASP's mean charges of an element differed by 0.01 e in the median, and by about 0.3 e at most, in perchlorates, where our DFT code's match a calculation with all the electrons."}, "notes": ["A Bader charge is not an oxidation state: in a salt it's usually smaller, and in an alloy it also counts how the atoms share the space.", "Our own script averages the atoms' charges, and gives any maximum of the density on a bond between two like atoms of a non-metal or metalloid to those atoms.", "The remaining notes are on the crystal's structure and ground state.", "The gap in r²SCAN is typically 20 to 30% too narrow, by our tests."], "caution": "The crystal's structure or ground state is in some doubt; see the notes after the results.", "values": {"mean_charges_e": {"Li": 0.91, "As": 2.87, "O": -1.26}, "mean_basin_volumes_Å3": {"Li": 3.1, "As": 5.9, "O": 12.8}}, "structure": {"cell": {"a": 4.814, "c": 14.187}, "sites": [["Li", "6c", 0, 0, 0.134], ["As", "6c", 0, 0, 0.3387], ["O", "18f", 0.0079, 0.3762, 0.9274]], "relaxed_in": "r²SCAN", "starting_structure": "a measured one from the Crystallography Open Database"}, "ground_state": {"method": "r²SCAN", "program": "our DFT code", "energy_above_hull_meV_per_atom": 0, "magnetic_order": "none"}, "notes_on_the_results": {"notes": ["The remaining notes are on the crystal's structure and ground state.", "Learned potentials relaxed some other structures of this formula and put them higher, and DFT didn't calculate them, so one may still be lower."]}, "run_times": {"this_property": ["Our DFT code, r²SCAN single point with Bader charges (10 atoms, 432 k-points): 11 s on 4 vCPUs (AMD EPYC)."]}}